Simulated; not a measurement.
{"formula": "Ni2Pt", "space_group": "Pnma", "property": "orbital make-up of the electronic states", "method": {"name": "r²SCAN, with Löwdin's projections of the states", "program": "our DFT code", "known_error": "In our tests on 61 crystals, our DFT code and VASP agreed within 0.05 eV on a centre and 1 point on a share nine times in ten, but another choice of orbitals often changes a share by 10 to 60% of itself, and typically moves a centre by 0.1 eV, or by 0.3 for an early metal's d and 0.7 for a metal's p."}, "notes": ["Our DFT code projects the states on free atoms' orbitals, made orthogonal by Löwdin's method, and our own script averages over energy, so counts and shares are approximate.", "A shell's centre is the mean energy of the middle 80% of its filled states, over all its element's atoms, and its marks are the means around their 10% and 90% points. Its count includes its share of the bonds, so a formally empty shell has one too.", "Energies are from the Fermi level, and states are counted down to −12 eV. A shell may have gaps between its marks, so its centre is a mean and needn't be a level. Weight in a distant band can pull a mark far out, and the centre too.", "Densities of states are of both spins, and are converged to about 5%, except beside narrow peaks and in dips. Those at the Fermi level are averaged over about 0.1 eV, so beside a steep edge they take in its tail.", "The rest of the states lies in shells that aren't named, such as most elements' outer s, or in no orbital, as between the atoms. Most metals' empty p shells aren't projected on, so their neighbours' counts and shares take in part of that weight.", "These states are calculated without spin–orbit coupling, which would split Pt 5d.", "The remaining notes are on the crystal's structure and ground state.", "r²SCAN can give a metal moments that are too large, or that the real one lacks, and can choose the wrong order."], "values": {"filled_shells": {"Ni 3d": {"electrons_per_atom": 8.7, "centre_eV": -2.19, "lower_mark_eV": -4.5, "upper_mark_eV": -0.7}, "Pt 5d": {"electrons_per_atom": 9.0, "centre_eV": -3.87, "lower_mark_eV": -6.0, "upper_mark_eV": -1.0}}, "states_at_the_fermi_level_per_eV_per_atom": 1.12, "mean_states_per_eV_per_atom_in_ranges_from_the_fermi_level": {"−1.5 to 0 eV": 1.65, "−0.3 to 0 eV": 1.04, "0 to 0.3 eV": 1.11, "0 to 1.5 eV": 0.65}, "shares_at_the_fermi_level_percent": {"Ni 3d": 79, "Pt 5d": 14, "the rest": 7}, "states_at_the_fermi_level_per_eV_per_atom_of_its_element": {"Ni 3d": 1.33, "Pt 5d": 0.48}}, "structure": {"cell": {"a": 5.169, "b": 3.699, "c": 7.735}, "sites": [["Ni", "4c", 0.1139, 0.25, 0.2473], ["Ni", "4c", 0.1267, 0.25, 0.9173], ["Pt", "4c", 0.1376, 0.25, 0.5893]], "relaxed_in": "r²SCAN", "starting_structure": "a calculated one from the Alexandria database"}, "ground_state": {"method": "r²SCAN", "program": "our DFT code", "energy_above_hull_meV_per_atom": 6, "magnetic_order": "ferromagnetic"}, "notes_on_the_results": {"notes": ["Within 1.5 eV of the Fermi level the density of states, per eV and atom and averaged over about 0.1 eV, is highest (2.43) at −1.25 eV. Within 1.5 eV of the Fermi level it is lowest (0.28) at +1.25 eV."]}, "run_times": {"this_property": ["Our DFT code, r²SCAN single point with density of states (12 atoms, 350 k-points, 2,106-point k-mesh for the density of states, spin-polarised): 88 s on 16 vCPUs (AMD EPYC)."]}}